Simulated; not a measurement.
{"material": "Tl(0001) on TaC(001) (rock salt structure)", "family": "metal films on conducting carbides and nitrides", "design": {"metal": "Tl(0001)", "substrate": "TaC(001)"}, "interface": "Tl(0001) on TaC(001) (rock salt structure)", "metal_structure": "hcp", "model": "A clean film on a clean face, at 0 K. It is strained to a common cell with at least six of its atoms to a layer, and never to a smaller one or a multiple of that, even where the two lattices match, so it usually meets the face at many different sites. The work of adhesion is the work to part them, or twice the metal's surface energy if that is less. The contact angle follows from it by the Young–Dupré equation.", "method": "r²SCAN+rVV10 with PAW at 450 eV, in the DFT code. The learned potential PET-MAD searched for the face's reconstruction and the film's placing, and DFT relaxed the lowest that it found, with the ceramic's lower half held and the film's outer layers rigid. There is no dipole correction. Each material's crystal and surface energy, and an insulator's band edges, were calculated once beforehand, and aren't among this design's timed runs.", "check_against_measurements": {"summary": "The work of adhesion was compared with published wetting, mostly read at second hand (Samsonov 1980, Xiao 1996, Nicholas 1998, Frage 2002, and others). Nearly all is of liquid drops, whose works were divided by 0.78, the median ratio of the liquids' measured tensions to the calculated surface energies. Only six pairs on these crystals were scored, too few for a verdict. Changes between Ag, Cu, Co and Ni on TiN were 0.89 J/m² off, against 1.68 for predicting none. The one change of substrate was 2.7 J/m² off, against a single doubtful angle for Co on ZrN, so the least change is supported only for a change of metal. On TiN and TiC, Ag, Cu, Co and Sn came out 0.5 to 1.2 J/m² too high. Pairs that reacted in the laboratory or were disputed were left out, though some are allowed here, such as Co on TiC. The angle was not scored, and the height is unchecked. Those six are all on the rock salt structure. Two that were found later, Cu on Mo₂C and Ag on Ti₂SnC, were missed by 0.1 and 0.2 J/m². The second was calculated to wet fully, so its value is just twice silver's surface energy. The other structures are unchecked, as are films of Sb, Bi and compounds.", "properties": {"work of adhesion": {"bar": "missed, with an error in a change of 1.30 J/m² where at most 0.45 was allowed, on 4 independent changes where 8 were needed", "least_change_taken_as_resolved": "1.5 J/m²"}}}, "work_of_adhesion_J_per_m2": 0.94, "work_to_part_J_per_m2": 0.96, "work_to_part_before_sides_relax_J_per_m2": 1.04, "work_to_part_by_PET_MAD_J_per_m2": 0.6, "contact_angle_degrees": 0, "metal_surface_energy_J_per_m2": 0.47, "ceramic_surface_energy_mean_of_both_faces_J_per_m2": 2.14, "first_layer_above_highest_ceramic_atom_angstrom": 2.79, "first_layer_to_nearest_ceramic_atom": {"Tl–C": {"least_angstrom": 2.77, "mean_angstrom": 2.95}, "Tl–Ta": {"least_angstrom": 3.25, "mean_angstrom": 3.36}}, "area_angstrom2": 99.2, "film_principal_strains": [0.0424, 0.003], "angle_as_laid_between_film_shortest_in_plane_bond_and_face_shortest_repeat_degrees": 0.0, "k_mesh": [4, 2, 1], "structure_relaxed_by_PET_MAD": {"cell_angstrom": [[-6.299, 0.0, 0.0], [-3.15, -15.748, 0.0], [0.0, 0.0, 29.008]], "elements": ["C", "C", "C", "C", "C", "C", "C", "C", "C", "C", "Ta", "Ta", "Ta", "Ta", "Ta", "Ta", "Ta", "Ta", "Ta", "Ta", "C", "C", "C", "C", "C", "C", "C", "C", "C", "C", "Ta", "Ta", "Ta", "Ta", "Ta", "Ta", "Ta", "Ta", "Ta", "Ta", "C", "C", "C", "C", "C", "C", "C", "C", "C", "C", "Ta", "Ta", "Ta", "Ta", "Ta", "Ta", "Ta", "Ta", "Ta", "Ta", "C", "C", "C", "C", "C", "C", "C", "C", "C", "C", "Ta", "Ta", "Ta", "Ta", "Ta", "Ta", "Ta", "Ta", "Ta", "Ta", "Tl", "Tl", "Tl", "Tl", "Tl", "Tl", "Tl", "Tl", "Tl", "Tl", "Tl", "Tl", "Tl", "Tl", "Tl", "Tl", "Tl", "Tl", "Tl", "Tl", "Tl", "Tl", "Tl", "Tl", "Tl", "Tl", "Tl", "Tl", "Tl", "Tl", "Tl", "Tl", "Tl", "Tl", "Tl", "Tl"], "positions_angstrom": [[-4.726, -11.025, 5.5], [-4.726, -7.875, 5.5], [-4.726, -4.725, 5.5], [-4.726, -1.576, 5.5], [-7.875, -11.025, 5.5], [-1.576, -7.875, 5.5], [-1.576, -4.725, 5.5], [-1.576, -1.576, 5.5], [-4.726, -14.174, 5.5], [-7.875, -14.174, 5.5], [-6.3, -12.599, 5.703], [-6.3, -9.45, 5.703], [-6.3, -6.3, 5.703], [-6.3, -3.15, 5.703], [-3.15, -12.599, 5.703], [-3.15, -9.45, 5.703], [-3.15, -6.3, 5.703], [-3.15, -3.15, 5.703], [-3.15, -0.001, 5.703], [-0.001, -0.001, 5.703], [-6.299, -12.599, 7.799], [-6.299, -9.449, 7.799], [-6.299, -6.299, 7.799], [-6.299, -3.15, 7.799], [-3.15, -12.599, 7.799], [-3.15, -9.449, 7.799], [-3.15, -6.299, 7.799], [-3.15, -3.15, 7.799], [-3.15, 0.0, 7.799], [0.0, 0.0, 7.799], [-4.724, -11.024, 7.799], [-4.724, -7.874, 7.799], [-4.724, -4.724, 7.799], [-4.724, -1.575, 7.799], [-7.874, -11.024, 7.799], [-1.575, -7.874, 7.799], [-1.575, -4.724, 7.799], [-1.575, -1.575, 7.799], [-4.724, -14.173, 7.799], [-7.874, -14.173, 7.799], [-4.722, -11.023, 10.055], [-4.723, -7.874, 10.054], [-4.723, -4.724, 10.053], [-4.723, -1.575, 10.053], [-7.872, -11.024, 10.054], [-1.572, -7.875, 10.054], [-1.572, -4.725, 10.054], [-1.572, -1.574, 10.053], [-4.722, -14.172, 10.054], [-7.872, -14.173, 10.053], [-6.296, -12.599, 9.993], [-6.297, -9.451, 9.993], [-6.298, -6.3, 9.994], [-6.299, -3.15, 9.996], [-3.148, -12.595, 9.993], [-3.147, -9.445, 9.993], [-3.146, -6.297, 9.992], [-3.146, -3.148, 9.992], [-3.146, -0.0, 9.992], [0.001, 0.002, 9.995], [-6.299, -12.595, 12.332], [-6.299, -9.445, 12.329], [-6.299, -6.296, 12.325], [-6.299, -3.148, 12.325], [-3.149, -12.601, 12.326], [-3.149, -9.452, 12.33], [-3.149, -6.302, 12.333], [-3.149, -3.15, 12.338], [-3.149, 0.002, 12.337], [-0.0, -0.0, 12.324], [-4.724, -11.023, 12.146], [-4.718, -7.873, 12.144], [-4.715, -4.724, 12.142], [-4.714, -1.575, 12.142], [-7.87, -11.025, 12.145], [-1.576, -7.875, 12.144], [-1.582, -4.724, 12.143], [-1.582, -1.575, 12.142], [-4.73, -14.174, 12.143], [-7.865, -14.175, 12.142], [-9.384, -12.147, 15.088], [-12.529, -10.129, 15.105], [-9.379, -8.69, 15.116], [-9.397, -15.584, 15.06], [-12.524, -13.643, 15.155], [-9.402, -19.005, 15.059], [-12.536, -17.26, 15.172], [-15.69, -22.434, 15.079], [-12.536, -20.896, 15.17], [-11.242, -12.003, 18.001], [-8.091, -10.279, 18.001], [-11.242, -8.502, 18.001], [-11.24, -15.511, 17.992], [-8.103, -13.775, 18.006], [-11.241, -19.016, 17.991], [-14.397, -17.268, 18.006], [-11.243, -22.524, 17.999], [-14.405, -20.759, 18.012], [-9.3, -12.016, 20.749], [-12.45, -10.266, 20.749], [-9.3, -8.516, 20.749], [-9.3, -15.516, 20.749], [-12.45, -13.766, 20.749], [-9.3, -19.015, 20.749], [-12.45, -17.266, 20.749], [-15.599, -22.515, 20.749], [-12.45, -20.765, 20.749], [-11.4, -12.016, 23.508], [-8.25, -10.266, 23.508], [-11.4, -8.516, 23.508], [-11.4, -15.516, 23.508], [-8.25, -13.766, 23.508], [-11.4, -19.015, 23.508], [-14.549, -17.266, 23.508], [-11.4, -22.515, 23.508], [-14.549, -20.765, 23.508]]}, "structure_relaxed_by_DFT": {"cell_angstrom": [[-6.299, 0.0, 0.0], [-3.15, -15.748, 0.0], [0.0, 0.0, 29.008]], "elements": ["C", "C", "C", "C", "C", "C", "C", "C", "C", "C", "Ta", "Ta", "Ta", "Ta", "Ta", "Ta", "Ta", "Ta", "Ta", "Ta", "C", "C", "C", "C", "C", "C", "C", "C", "C", "C", "Ta", "Ta", "Ta", "Ta", "Ta", "Ta", "Ta", "Ta", "Ta", "Ta", "C", "C", "C", "C", "C", "C", "C", "C", "C", "C", "Ta", "Ta", "Ta", "Ta", "Ta", "Ta", "Ta", "Ta", "Ta", "Ta", "C", "C", "C", "C", "C", "C", "C", "C", "C", "C", "Ta", "Ta", "Ta", "Ta", "Ta", "Ta", "Ta", "Ta", "Ta", "Ta", "Tl", "Tl", "Tl", "Tl", "Tl", "Tl", "Tl", "Tl", "Tl", "Tl", "Tl", "Tl", "Tl", "Tl", "Tl", "Tl", "Tl", "Tl", "Tl", "Tl", "Tl", "Tl", "Tl", "Tl", "Tl", "Tl", "Tl", "Tl", "Tl", "Tl", "Tl", "Tl", "Tl", "Tl", "Tl", "Tl"], "positions_angstrom": [[-4.726, -11.025, 5.5], [-4.726, -7.875, 5.5], [-4.726, -4.725, 5.5], [-4.726, -1.576, 5.5], [-7.875, -11.025, 5.5], [-1.576, -7.875, 5.5], [-1.576, -4.725, 5.5], [-1.576, -1.576, 5.5], [-4.726, -14.174, 5.5], [-7.875, -14.174, 5.5], [-6.3, -12.599, 5.703], [-6.3, -9.45, 5.703], [-6.3, -6.3, 5.703], [-6.3, -3.15, 5.703], [-3.15, -12.599, 5.703], [-3.15, -9.45, 5.703], [-3.15, -6.3, 5.703], [-3.15, -3.15, 5.703], [-3.15, -0.001, 5.703], [-0.001, -0.001, 5.703], [-6.299, -12.599, 7.799], [-6.299, -9.449, 7.799], [-6.299, -6.299, 7.799], [-6.299, -3.15, 7.799], [-3.15, -12.599, 7.799], [-3.15, -9.449, 7.799], [-3.15, -6.299, 7.799], [-3.15, -3.15, 7.799], [-3.15, 0.0, 7.799], [0.0, 0.0, 7.799], [-4.724, -11.024, 7.799], [-4.724, -7.874, 7.799], [-4.724, -4.724, 7.799], [-4.724, -1.575, 7.799], [-7.874, -11.024, 7.799], [-1.575, -7.874, 7.799], [-1.575, -4.724, 7.799], [-1.575, -1.575, 7.799], [-4.724, -14.173, 7.799], [-7.874, -14.173, 7.799], [-4.727, -11.017, 10.048], [-4.728, -7.87, 10.049], [-4.726, -4.719, 10.052], [-4.728, -1.568, 10.049], [-7.878, -11.022, 10.049], [-1.577, -7.87, 10.048], [-1.579, -4.722, 10.047], [-1.577, -1.572, 10.047], [-4.729, -14.167, 10.047], [-7.876, -14.171, 10.05], [-6.299, -12.592, 9.965], [-6.304, -9.445, 9.964], [-6.303, -6.293, 9.963], [-6.305, -3.147, 9.962], [-3.156, -12.596, 9.964], [-3.151, -9.444, 9.965], [-3.152, -6.297, 9.966], [-3.15, -3.145, 9.966], [-3.146, 0.004, 9.965], [-0.01, 0.006, 9.961], [-6.307, -12.589, 12.258], [-6.307, -9.438, 12.26], [-6.306, -6.289, 12.266], [-6.307, -3.142, 12.268], [-3.157, -12.598, 12.264], [-3.157, -9.449, 12.26], [-3.157, -6.298, 12.258], [-3.156, -3.145, 12.256], [-3.157, 0.007, 12.255], [-0.008, 0.004, 12.268], [-4.731, -11.012, 12.141], [-4.727, -7.865, 12.14], [-4.722, -4.715, 12.142], [-4.724, -1.568, 12.135], [-7.879, -11.024, 12.138], [-1.583, -7.875, 12.14], [-1.585, -4.724, 12.14], [-1.586, -1.568, 12.141], [-4.735, -14.162, 12.141], [-7.875, -14.17, 12.136], [-9.29, -12.004, 15.05], [-12.437, -10.261, 15.062], [-9.273, -8.489, 15.079], [-9.305, -15.512, 15.035], [-12.424, -13.768, 15.086], [-9.305, -19.011, 15.027], [-12.425, -17.303, 15.077], [-15.597, -22.505, 15.038], [-12.413, -20.75, 15.099], [-11.242, -12.068, 17.775], [-8.081, -10.211, 17.77], [-11.228, -8.572, 17.765], [-11.249, -15.541, 17.778], [-8.077, -13.724, 17.769], [-11.243, -18.998, 17.784], [-14.364, -17.26, 17.758], [-11.238, -22.468, 17.78], [-14.37, -20.799, 17.765], [-9.231, -12.027, 20.329], [-12.381, -10.278, 20.329], [-9.231, -8.528, 20.329], [-9.231, -15.527, 20.329], [-12.381, -13.777, 20.329], [-9.231, -19.026, 20.329], [-12.381, -17.277, 20.329], [-15.53, -22.526, 20.329], [-12.381, -20.776, 20.329], [-11.331, -12.027, 23.087], [-8.181, -10.278, 23.087], [-11.331, -8.528, 23.087], [-11.331, -15.527, 23.087], [-8.181, -13.777, 23.087], [-11.331, -19.026, 23.087], [-14.48, -17.277, 23.087], [-11.331, -22.526, 23.087], [-14.48, -20.776, 23.087]]}, "work_of_adhesion_is_capped": "The calculated work to part is larger than the metal's own work of cohesion, so the work of adhesion is the latter. The work to part is the interface's, and a margin of under about 0.1 J/m² doesn't settle which would break first.", "run_times": ["search of a film's placings with PET-MAD (116 atoms): 54 s on 16 vCPUs (Intel Xeon).", "r²SCAN+rVV10 relaxation of a slab, 5 runs (36 to 116 atoms): 49 to 340 s each on 16 vCPUs (AMD EPYC)."]}